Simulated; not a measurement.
{"formula": "Hg3CdTe4", "space_group": "Pmn2_1", "property": "Seebeck coefficient against doping and temperature", "of": {"carriers": "electrons"}, "method": {"name": "Boltzmann equation at a constant relaxation time, on HSE06's bands with spin–orbit coupling, as our own script fitted them to its levels and r²SCAN's", "program": "The DFT code and BoltzTraP2 26.3.1", "known_error": "In our tests on five undoped semimetals at 300 K, it had the wrong sign in two, and missed the measured coefficients by 8 to 79 μV/K, while it gave another, Fe₂VAl, a false gap of about 1 eV. In later tests with the DFT code on ScAs and WSi₂, whose bands overlap by over 1 eV, it had the right signs, and missed their small coefficients by up to 7 μV/K. In our tests on 16 doped crystals with gaps under 1 eV in r²SCAN, it missed 66 measured coefficients by 20 μV/K in the median, and nine in ten by under 70."}, "notes": ["BoltzTraP2 interpolated the bands from 100 k-points that symmetry leaves distinct, and misses further points near the edges by about 12 meV.", "The undoped values hang on the gap, and the coefficient above all on the assumption that electrons and holes have the same relaxation time. At 300 K they hold only for a perfect crystal, since a real one's defects can outnumber so few carriers.", "Each mass is that of one parabolic band with as many electrons and the same conductivity or Seebeck coefficient. Those are of the electrons alone, and count the undoped crystal's own among them.", "The values without an axis are for grains of all orientations side by side.", "While one sign of carrier conducts, the coefficient depends on how the relaxation time changes with energy, and not on its length. The second set of values has scattering in proportion to the density of states, which in doped crystals missed measurements by more, nearly always falling short, and sometimes had the wrong sign.", "Doping only moves the Fermi level in the static crystal's bands, which is crude at 10²¹ per cm³. Phonon drag and polarons are left out, and whether the crystal can be so doped or so heated isn't calculated."], "caution": "Some of these results are doubtful; see the notes after them.", "structure": {"cell": {"a": 9.207, "b": 7.975, "c": 7.572}, "sites": [["Hg", "2a", 0, 0.1663, 0], ["Hg", "4b", 0.25, 0.3329, 0.4989], ["Cd", "2a", 0, 0.8333, 0.5008], ["Te", "2a", 0, 0.1663, 0.626], ["Te", "2a", 0, 0.8331, 0.1271], ["Te", "4b", 0.2499, 0.6665, 0.6253]], "relaxed_in": "r²SCAN+rVV10", "starting_structure": "a calculated one from the Alexandria database"}, "values": {"seebeck_coefficient_microvolt_per_K": null}, "ground_state": {"method": "r²SCAN+rVV10", "program": "dft", "energy_above_hull_meV_per_atom": 10, "magnetic_order": "none"}, "notes_on_the_results": {"notes": ["The interpolation misses further points near the edges by about 12 meV, which is more than our check allows. So the figures are only a guide, and aren't counted as this crystal's values.", "The bands are r²SCAN's, corrected by a fit to HSE06's own levels at 59 k-points. Near the edges the fit misses a point that is left out of it by about 22 meV, on average.", "The bands have a gap of 0.12 eV, against next to no gap or overlap in r²SCAN with spin–orbit coupling. A narrow gap or an overlap can change much with the method, and these results with it. HSE06 was made self-consistent on a thin k-mesh, which can widen a narrow gap by about 0.05 eV.", "Within 0.3 eV of their bottom, the conduction bands have minima at Γ (one valley).", "If the real crystal has a gap, even HSE06 may leave it too narrow or closed, since the structure was relaxed without one, which can move the bonds that set it.", "The undoped crystal's own electrons and holes change the coefficient by 10 μV/K or more up to 10¹⁸ per cm³ at 600 K and up to 10¹⁸ at 900 K, and the second set's often at heavier doping and lower temperature too. Those values hang on the gap, and on giving electrons and holes the same relaxation time.", "A null Seebeck coefficient at one doping is where the Fermi level would lie over 0.5 eV beyond the gap, which wasn't calculated.", "The highest power factor is sought among the dopings of 10¹⁷ to 10²¹ per cm³ that give the coefficient the carriers' own sign, and leave the Fermi level within 0.5 eV of the gap. At 600 and 900 K its coefficient is under 100 μV/K in size, so the carriers' own conduction of heat would leave a poor thermoelectric.", "The remaining notes are on the crystal's structure and ground state.", "Another structure of this formula, one from the Materials Project in space group P-43m, lies 6 meV per atom below the crystal.", "The ground state's bands, in r²SCAN+rVV10, touch or overlap only slightly, and that functional can close a real gap."]}, "run_times": {"this_property": ["r²SCAN single point (16 atoms, 3×3×3 k-mesh): 22 s on 4 vCPUs (AMD EPYC).", "r²SCAN single point (16 atoms, 160 k-points): 28 s on 16 vCPUs (AMD EPYC).", "r²SCAN single point with band energies, 2 runs (16 atoms, 96 k-points): 21 s (bands at 4 k-points) and 53 s (bands at 95 k-points) on 16 vCPUs (AMD EPYC).", "r²SCAN+SOC single point with band energies, 5 runs (16 atoms, 96 k-points): from 72 s (bands at 5 k-points) to 2.7 min (bands at 58 k-points) on 16 vCPUs (AMD EPYC), summing to 9.3 min.", "Gaussian-process model of a hybrid's correction to the bands, 5 runs: 1 to 2 s each on 4 vCPUs, summing to 9 s.", "HSE06+SOC single point with band energies, 9 runs (16 atoms, 8 k-points, bands at 6 k-points, light settings): 2.9 to 3.8 min each on 32 vCPUs (AMD EPYC), summing to 30 min.", "BoltzTraP2, band interpolation and Boltzmann transport (16 atoms, 14 bands, 100 irreducible k-points): 6 s on 4 vCPUs (AMD EPYC).", "BoltzTraP2, band interpolation and search for valleys (16 atoms, 14 bands, 100 irreducible k-points): 4 s on 4 vCPUs (AMD EPYC).", "Together these used 19 vCPU-hours."]}}